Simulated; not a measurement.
{"series": "Crystals in Cmcm with 2+2 Ge and 2 X in the primitive cell: Hall coefficients", "what_changes": "the element X, and at times its site or the structure's type", "about": "These values are gathered from the members' own records, and the series may have further members that aren't given here. A pair of members is compared in the methods that have both. The methods disagree on it if two put it in opposite orders, each by more than any stated margin, and it's otherwise too close to tell if one is within that margin. Signs are counted likewise. A percentage is null where the mean size is within the margin. Agreement between methods doesn't show that they're right.", "quantities": [{"quantity": "the mean weak-field Hall coefficient at 295 K, for equal mean free paths, in 1e-10 m³/C", "methods_and_checks": ["Plane-wave PAW DFT, on perfect crystals at zero pressure, some of which may really be disordered, or stable only at another pressure or temperature. The main method is r²SCAN. Every method takes the main one's 0 K lattice. The transport is semiclassical, and the scattering isn't calculated: all states are assumed to have equal paths. The mean is a third of the Hall tensor's trace, and is negative for electrons. Our Hall coefficients missed their lab check, which was fixed beforehand for equal paths. In 15 nonmagnetic compounds at room temperature, two of them silicides and none an aluminide, the main method's differed from the measured ones by a median 59%, with one sign wrong, and 5 of 14 elements' signs were wrong too. For equal times the compounds' differed by 57%, with no sign wrong. With the phonons' own scattering they differed by 39%, with no sign wrong, in the 14 that gave a value. Most of the measurements are of films or were read off figures, and three doubtful ones were left out. Other studies of three of our worst misses, which we looked for only afterwards, differ from those used by up to tenfold and lie nearer to ours, so these figures may overstate our errors up to twofold."], "members": [{"member": "ScGe2 (Cmcm)", "note": "In HSE06 the program warned of a possible lower state, with a gap or unpaired spins, though true metals can get that warning too. None was searched for. For a field along at least one axis, the Hall coefficient's sign depends on the scattering. In r²SCAN its ρλ differs 2-fold between directions, so a polycrystal's Hall coefficient can lie far from this mean.", "r²SCAN": 1.99, "PBEsol": 1.89, "LAK": 2.12, "HSE06": 1.99, "r²SCAN with spin–orbit coupling": 1.98}, {"member": "ZrGe2 (Cmcm)", "note": "In r²SCAN its ρλ differs 3-fold between directions, so a polycrystal's Hall coefficient can lie far from this mean.", "r²SCAN": -22.9, "PBEsol": -20.4, "LAK": -22.9, "HSE06": -23.5, "r²SCAN with spin–orbit coupling": -22.9}, {"member": "LuGe2 (Cmcm)", "note": "In HSE06 the program warned of a possible lower state, with a gap or unpaired spins, though true metals can get that warning too. None was searched for. In r²SCAN its ρλ differs 2.4-fold between directions, so a polycrystal's Hall coefficient can lie far from this mean.", "r²SCAN": 2.94, "PBEsol": 2.5, "LAK": 2.99, "HSE06": 2.9, "r²SCAN with spin–orbit coupling": 2.95}, {"member": "HfGe2 (Cmcm)", "note": "In r²SCAN its ρλ differs 2.8-fold between directions, so a polycrystal's Hall coefficient can lie far from this mean.", "r²SCAN": -20.6, "PBEsol": -17.4, "LAK": -20.7, "HSE06": -21.5, "r²SCAN with spin–orbit coupling": -20.0}], "agreement": {"margin": 0.05, "all methods": {"on_each_member's_sign": {"agree": 4, "disagree": 0}, "on_each_pair's_order": {"agree": 6, "disagree": 0}}, "PBEsol against r²SCAN": {"on_each_member's_sign": {"agree": 4, "disagree": 0}, "on_each_pair's_order": {"agree": 6, "disagree": 0}, "mean_difference": 1.29, "mean_absolute_difference_as_percent_of_the_mean_size": 12.9, "mean_absolute_difference_in_changes_between_members_as_percent_of_their_mean_size": 13.5}, "LAK against r²SCAN": {"on_each_member's_sign": {"agree": 4, "disagree": 0}, "on_each_pair's_order": {"agree": 6, "disagree": 0}, "mean_difference": 0.02, "mean_absolute_difference_as_percent_of_the_mean_size": 0.6, "mean_absolute_difference_in_changes_between_members_as_percent_of_their_mean_size": 0.7}, "HSE06 against r²SCAN": {"on_each_member's_sign": {"agree": 4, "disagree": 0}, "on_each_pair's_order": {"agree": 6, "disagree": 0}, "mean_difference": -0.385, "mean_absolute_difference_as_percent_of_the_mean_size": 3.2, "mean_absolute_difference_in_changes_between_members_as_percent_of_their_mean_size": 3.3}, "r²SCAN with spin–orbit coupling against r²SCAN": {"on_each_member's_sign": {"agree": 4, "disagree": 0}, "on_each_pair's_order": {"agree": 6, "disagree": 0}, "mean_difference": 0.15, "mean_absolute_difference_as_percent_of_the_mean_size": 1.3, "mean_absolute_difference_in_changes_between_members_as_percent_of_their_mean_size": 1.8}}}, {"quantity": "the mean weak-field Hall coefficient at 295 K, for equal relaxation times, in 1e-10 m³/C", "methods_and_checks": ["Plane-wave PAW DFT, on perfect crystals at zero pressure, some of which may really be disordered, or stable only at another pressure or temperature. The main method is r²SCAN. Every method takes the main one's 0 K lattice. The transport is semiclassical, and the scattering isn't calculated: all states are assumed to have equal times. The mean is a third of the Hall tensor's trace, and is negative for electrons. Our Hall coefficients missed their lab check, which was fixed beforehand for equal paths. In 15 nonmagnetic compounds at room temperature, two of them silicides and none an aluminide, the main method's differed from the measured ones by a median 59%, with one sign wrong, and 5 of 14 elements' signs were wrong too. For equal times the compounds' differed by 57%, with no sign wrong. With the phonons' own scattering they differed by 39%, with no sign wrong, in the 14 that gave a value. Most of the measurements are of films or were read off figures, and three doubtful ones were left out. Other studies of three of our worst misses, which we looked for only afterwards, differ from those used by up to tenfold and lie nearer to ours, so these figures may overstate our errors up to twofold."], "members": [{"member": "ScGe2 (Cmcm)", "note": "In HSE06 the program warned of a possible lower state, with a gap or unpaired spins, though true metals can get that warning too. None was searched for. For a field along at least one axis, the Hall coefficient's sign depends on the scattering. In r²SCAN its ρλ differs 2-fold between directions, so a polycrystal's Hall coefficient can lie far from this mean.", "r²SCAN": 0.398, "PBEsol": 0.251, "LAK": 0.525, "HSE06": 0.507, "r²SCAN with spin–orbit coupling": 0.377}, {"member": "ZrGe2 (Cmcm)", "note": "In r²SCAN its ρλ differs 3-fold between directions, so a polycrystal's Hall coefficient can lie far from this mean.", "r²SCAN": -21.3, "PBEsol": -19.8, "LAK": -19.8, "HSE06": -21.9, "r²SCAN with spin–orbit coupling": -21.1}, {"member": "LuGe2 (Cmcm)", "note": "In HSE06 the program warned of a possible lower state, with a gap or unpaired spins, though true metals can get that warning too. None was searched for. In r²SCAN its ρλ differs 2.4-fold between directions, so a polycrystal's Hall coefficient can lie far from this mean.", "r²SCAN": 1.27, "PBEsol": 1.01, "LAK": 1.37, "HSE06": 1.32, "r²SCAN with spin–orbit coupling": 1.23}, {"member": "HfGe2 (Cmcm)", "note": "In r²SCAN its ρλ differs 2.8-fold between directions, so a polycrystal's Hall coefficient can lie far from this mean.", "r²SCAN": -18.9, "PBEsol": -16.5, "LAK": -18.2, "HSE06": -19.7, "r²SCAN with spin–orbit coupling": -17.6}], "agreement": {"margin": 0.05, "all methods": {"on_each_member's_sign": {"agree": 4, "disagree": 0}, "on_each_pair's_order": {"agree": 6, "disagree": 0}}, "PBEsol against r²SCAN": {"on_each_member's_sign": {"agree": 4, "disagree": 0}, "on_each_pair's_order": {"agree": 6, "disagree": 0}, "mean_difference": 0.873, "mean_absolute_difference_as_percent_of_the_mean_size": 10.3, "mean_absolute_difference_in_changes_between_members_as_percent_of_their_mean_size": 11.1}, "LAK against r²SCAN": {"on_each_member's_sign": {"agree": 4, "disagree": 0}, "on_each_pair's_order": {"agree": 6, "disagree": 0}, "mean_difference": 0.607, "mean_absolute_difference_as_percent_of_the_mean_size": 5.8, "mean_absolute_difference_in_changes_between_members_as_percent_of_their_mean_size": 5.5}, "HSE06 against r²SCAN": {"on_each_member's_sign": {"agree": 4, "disagree": 0}, "on_each_pair's_order": {"agree": 6, "disagree": 0}, "mean_difference": -0.31, "mean_absolute_difference_as_percent_of_the_mean_size": 3.7, "mean_absolute_difference_in_changes_between_members_as_percent_of_their_mean_size": 3.9}, "r²SCAN with spin–orbit coupling against r²SCAN": {"on_each_member's_sign": {"agree": 4, "disagree": 0}, "on_each_pair's_order": {"agree": 6, "disagree": 0}, "mean_difference": 0.36, "mean_absolute_difference_as_percent_of_the_mean_size": 3.7, "mean_absolute_difference_in_changes_between_members_as_percent_of_their_mean_size": 4.9}}}, {"quantity": "the mean weak-field Hall coefficient at 295 K, for the phonons' own scattering, in 1e-10 m³/C", "methods_and_checks": ["Plane-wave PAW DFT, on perfect crystals at zero pressure, some of which may really be disordered, or stable only at another pressure or temperature. The main method is r²SCAN. The linearised Boltzmann equation was solved at 295 K, at each functional's own 0 K lattice and without spin–orbit coupling, with harmonic phonons and their couplings from density-functional perturbation theory. It leaves out thermal expansion, anharmonicity, defects and all other scattering. The mean is a third of the Hall tensor's trace, and is negative for electrons. Our Hall coefficients missed their lab check, which was fixed beforehand for equal paths. In 15 nonmagnetic compounds at room temperature, two of them silicides and none an aluminide, the main method's differed from the measured ones by a median 59%, with one sign wrong, and 5 of 14 elements' signs were wrong too. For equal times the compounds' differed by 57%, with no sign wrong. With the phonons' own scattering they differed by 39%, with no sign wrong, in the 14 that gave a value. Most of the measurements are of films or were read off figures, and three doubtful ones were left out. Other studies of three of our worst misses, which we looked for only afterwards, differ from those used by up to tenfold and lie nearer to ours, so these figures may overstate our errors up to twofold."], "members": [{"member": "ScGe2 (Cmcm)", "note": "In HSE06 the program warned of a possible lower state, with a gap or unpaired spins, though true metals can get that warning too. None was searched for. In r²SCAN its ρλ differs 2-fold between directions, so a polycrystal's Hall coefficient can lie far from this mean.", "r²SCAN": 0.664}, {"member": "ZrGe2 (Cmcm)", "note": "In r²SCAN its ρλ differs 3-fold between directions, so a polycrystal's Hall coefficient can lie far from this mean.", "r²SCAN": -23.4}, {"member": "HfGe2 (Cmcm)", "note": "In r²SCAN its ρλ differs 2.8-fold between directions, so a polycrystal's Hall coefficient can lie far from this mean.", "r²SCAN": -20.1}]}, {"quantity": "the transverse magnetoresistance at 295 K, in 10 T and for a path of 10 nm, in %", "methods_and_checks": ["Plane-wave PAW DFT, on perfect crystals at zero pressure, some of which may really be disordered, or stable only at another pressure or temperature. The main method is r²SCAN. Every method takes the main one's 0 K lattice. The transport is semiclassical, and the scattering isn't calculated: all states are assumed to have equal paths. It's a mean over three axes at right angles, and has no lab check."], "members": [{"member": "ScGe2 (Cmcm)", "note": "In HSE06 the program warned of a possible lower state, with a gap or unpaired spins, though true metals can get that warning too. None was searched for.", "r²SCAN": 1.7, "PBEsol": 1.7, "LAK": 1.7, "HSE06": 1.7, "r²SCAN with spin–orbit coupling": 1.7}, {"member": "ZrGe2 (Cmcm)", "r²SCAN": 3.0, "PBEsol": 3.2, "LAK": 2.6, "HSE06": 3.0, "r²SCAN with spin–orbit coupling": 3.0}, {"member": "LuGe2 (Cmcm)", "note": "In HSE06 the program warned of a possible lower state, with a gap or unpaired spins, though true metals can get that warning too. None was searched for.", "r²SCAN": 2.0, "PBEsol": 1.9, "LAK": 1.9, "HSE06": 2.0, "r²SCAN with spin–orbit coupling": 1.9}, {"member": "HfGe2 (Cmcm)", "r²SCAN": 3.1, "PBEsol": 3.2, "LAK": 3.0, "HSE06": 3.2, "r²SCAN with spin–orbit coupling": 2.8}], "agreement": {"margin": 0.01, "all methods": {"on_each_member's_sign": {"agree": 4, "disagree": 0}, "on_each_pair's_order": {"agree": 5, "disagree": 1}}, "PBEsol against r²SCAN": {"on_each_member's_sign": {"agree": 4, "disagree": 0}, "on_each_pair's_order": {"agree": 5, "disagree": 0, "too_close_to_tell": 1}, "mean_difference": 0.05, "mean_absolute_difference_as_percent_of_the_mean_size": 4.1, "mean_absolute_difference_in_changes_between_members_as_percent_of_their_mean_size": 19.2}, "LAK against r²SCAN": {"on_each_member's_sign": {"agree": 4, "disagree": 0}, "on_each_pair's_order": {"agree": 6, "disagree": 0}, "mean_difference": -0.15, "mean_absolute_difference_as_percent_of_the_mean_size": 6.1, "mean_absolute_difference_in_changes_between_members_as_percent_of_their_mean_size": 23.1}, "HSE06 against r²SCAN": {"on_each_member's_sign": {"agree": 4, "disagree": 0}, "on_each_pair's_order": {"agree": 6, "disagree": 0}, "mean_difference": 0.025, "mean_absolute_difference_as_percent_of_the_mean_size": 1.0, "mean_absolute_difference_in_changes_between_members_as_percent_of_their_mean_size": 5.8}, "r²SCAN with spin–orbit coupling against r²SCAN": {"on_each_member's_sign": {"agree": 4, "disagree": 0}, "on_each_pair's_order": {"agree": 5, "disagree": 1}, "mean_difference": -0.1, "mean_absolute_difference_as_percent_of_the_mean_size": 4.1, "mean_absolute_difference_in_changes_between_members_as_percent_of_their_mean_size": 19.2}}}]}